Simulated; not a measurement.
{"formula": "Ag2Au6Sn", "space_group": "C2/m", "property": "Mössbauer parameters", "of": {"nucleus": "197Au"}, "method": {"name": "r²SCAN", "program": "dft", "known_error": "Those of linear gold(I) were 11 to 38% too small, and those of square-planar gold(III) up to 1.9 mm/s off, most of all where the measured one is near zero."}, "notes": ["Spin–orbit coupling is left out, which can move the gradients at and beside Au and Sn. In our tests it moved some heavy elements' by next to nothing, and Bi's in Bi₂Se₃ by over half.", "Where the asymmetry is near 1, the signs and Vzz's axis say little."], "structure": {"cell": {"a": 5.002, "b": 15.079, "c": 4.994, "beta": 119.03}, "sites": [["Ag", "4g", 0, 0.1692, 0], ["Au", "4i", 0.3319, 0, 0.1663], ["Au", "8j", 0.1659, 0.3316, 0.3338], ["Sn", "2c", 0, 0, 0.5]], "relaxed_in": "r²SCAN", "starting_structure": "a calculated one from the Alexandria database"}, "values": {"sites": {"Au1": {"isomer_shift_mm_per_s": null, "quadrupole_splitting_mm_per_s": -0.67, "Vzz_1e21_V_per_m2": -6.01, "asymmetry": 0.57, "Vzz_axis": "along its bonds to Au and Sn"}, "Au2": {"isomer_shift_mm_per_s": null, "quadrupole_splitting_mm_per_s": -0.74, "Vzz_1e21_V_per_m2": -6.11, "asymmetry": 0.96, "Vzz_axis": "at 86° to its shortest bond (to Ag)"}}}, "ground_state": {"method": "r²SCAN", "program": "dft", "energy_above_hull_meV_per_atom": 54, "magnetic_order": "none"}, "notes_on_the_results": {"notes": ["The parameters are for atoms at rest. Velocities are for the γ ray of 77.3 keV. The splitting has the sign of eQVzz, for the ground level's tabulated quadrupole moment Q of +547 mb (Stone, IAEA, INDC(NDS)-0833, 2021). A site's number counts its element's sites in the structure's order.", "At Au1 the isomer shift comes out as +0.69 mm/s.", "At Au2 the isomer shift comes out as +0.34 mm/s.", "By Löwdin's projections in the DFT code, Au1's d orbitals hold 9.73 electrons, and dxy + dx²−y² − (dxz + dyz)/2 − dz² is +0.02, with z along the axis of Vzz; Au2's d orbitals hold 9.78 electrons, and dxy + dx²−y² − (dxz + dyz)/2 − dz² is −0.01, with z along the axis of Vzz. These counts move charge from anions to cations, so they compare only between sites with like neighbours, and to about 0.03 electron. A positive imbalance makes Vzz more positive, but uneven p orbitals, which aren't counted, often outweigh it.", "The isomer shift is against a source in Pt, from the density at the nucleus by a straight line that is fitted to the measured shifts of 12 sites. It misses those by nearly a fifth of their range, so the shift isn't given as a value.", "The remaining notes are on the crystal's structure and ground state.", "Another structure of this formula, one from Alexandria in space group C2/m too but with its atoms arranged differently, lies 9 meV per atom below the crystal."]}, "run_times": {"this_property": ["r²SCAN single point with electric field gradients (9 atoms, 2,816 k-points): 2.4 min on 16 vCPUs (Intel Xeon).", "r²SCAN single point with electric field gradients on a coarser k-mesh as a check (9 atoms, 1,404 k-points): 75 s on 16 vCPUs (Intel Xeon).", "r²SCAN single point (9 atoms, 600 k-points): 35 s on 16 vCPUs (Intel Xeon).", "Together these used 68 vCPU-minutes."]}}